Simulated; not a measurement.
{"material": "amorphous Nb₄₉La₃₈Ti₁₃ oxide", "family": "optical oxide films and glasses", "design": {"base": "Nb", "second": "Ti", "second_percent": 13, "third": "La", "third_percent": 38, "fourth": null, "fourth_percent": 0}, "nominal_atomic_percent": {"La": 12.44, "Nb": 16.04, "O": 67.27, "Ti": 4.26}, "method": "One cell of this glass, which learned potentials quenched from the melt and DFT then relaxed. One cell's values scatter about the glass's. Springs kept the hot anions from pairing. So fast a quench leaves more disorder than a real glass has, and the composition may really crystallise or unmix. VASP then calculated the cells in r²SCAN+rVV10 at one k-point, without spin. A cell counts as relaxed if no force is over 0.15 eV/Å. A learned potential proposes how the ions follow a strain or a field, and directions in which it slides are pinned. That can leave one cell's modulus a fifth too high. The moduli are Voigt's averages, an upper bound. Neighbours are counted within 1.32 times the cation's usual distance to its three nearest anions, and their means are over the cations. The mean bond length averages each kind of bond's median. The formation energy is from the elements' crystals and molecules, whose runs had their own cutoff and k-meshes, with no correction. The electrons' responses are plain r²SCAN's. The spectrum is of independent electrons on a finer mesh, with the empty bands raised by HSE06's shift. Tauc's line is fitted where α is 30,000 to 200,000 per cm, and no gap is given where it ends well below the cells' lowest transitions. The index is at 633 nm, from ε∞ in a finite field, with that spectrum's dispersion.", "check_against_measurements": {"summary": "Against measurements on dense films and bulk glasses of oxides and oxynitrides, this method's mean error, and its root-mean-square error in a change, were: density 1% low and 5% (45 cases); Young's modulus 18% low and 21% (29 cases); index 1% high and 3% (34 cases); dielectric constant κ 3% low and 37% (76 cases); Tauc gap 13% low and 23% (31 cases, and 1 with no value). Over amorphous materials of all sorts, they were 1% high and 2% for 50 bond lengths, and 1% high and 13% for 53 coordination numbers. No formation energy or thermal conductivity was compared.", "properties": {"density": {"bar": "met", "least_change_taken_as_resolved": "12%"}, "Young's modulus": {"bar": "missed, with an error in a change of 21% (23% among films), against a bar of 11% and 64% for predicting no change", "least_change_taken_as_resolved": "26%"}, "refractive index": {"bar": "missed, with an error in a change of 4.1% among films, against a bar of 3.5% and 19% for predicting no change", "least_change_taken_as_resolved": "7%"}, "dielectric constant κ": {"bar": "missed, with an error in a change of 37% (45% among films), against a bar of 15% and 90% for predicting no change", "least_change_taken_as_resolved": "57%"}, "Tauc gap": {"bar": "missed, with an error in a change of 23%, against a bar of 9% and 39% for predicting no change", "least_change_taken_as_resolved": "26%"}, "mean bond length": {"bar": "missed, with an error in a change of 2.7% among films, against a bar of 2% and 22% for predicting no change", "least_change_taken_as_resolved": "4%"}, "mean coordination number": {"bar": "missed, with an error in a change of 13% (15% among films), against a bar of 10% and 69% for predicting no change", "least_change_taken_as_resolved": "17%"}}}, "known_limit": "In the comparison with measurements, five of nine films with much La or Zr had a calculated κ of 1.6 to 1.8 times the measured one, though two of LaLuO₃ had a third too little. So a rise in κ that comes from adding either may not be real.", "atoms_in_the_cell": {"La": 12, "Nb": 16, "O": 66, "Ti": 4}, "density_g_per_cm3": 5.147, "youngs_modulus_gpa": 80.621, "mean_coordination": 6.469, "mean_bond_length_angstrom": 2.221, "formation_energy_ev_per_atom": -3.275, "static_dielectric_constant": 20.314, "refractive_index": 2.109, "tauc_gap_ev": 4.551, "bulk_modulus_gpa": 78.046, "shear_modulus_gpa": 30.358, "electronic_dielectric_constant": 4.266, "hse06_gap_between_levels_at_gamma_ev": 4.298, "failures": [], "structure_from_the_learned_potential": {"cubic_cell_side_angstrom": 11.356, "positions_angstrom": {"La": [[10.902, 4.694, 9.225], [2.248, 7.992, 4.926], [5.226, 1.304, 9.309], [8.991, 7.615, 7.27], [1.694, 1.686, 7.293], [5.521, 9.216, 0.805], [7.554, 2.215, 5.366], [4.438, 5.42, 7.114], [2.297, 0.346, 2.738], [10.6, 2.5, 2.707], [7.843, 3.565, 0.248], [10.112, 8.805, 10.444]], "Nb": [[10.614, 4.672, 5.616], [6.372, 7.439, 4.211], [9.746, 7.943, 4.101], [4.802, 9.246, 8.098], [0.083, 1.544, 10.68], [7.614, 10.372, 3.918], [4.518, 10.835, 5.393], [7.524, 4.028, 8.204], [2.533, 10.358, 10.053], [8.095, 0.213, 0.092], [4.81, 5.817, 0.803], [10.631, 10.894, 5.245], [1.974, 8.197, 1.185], [2.034, 4.623, 3.076], [9.27, 0.445, 8.355], [10.836, 5.649, 1.544]], "O": [[1.176, 8.372, 10.859], [8.857, 1.37, 1.341], [10.617, 6.235, 11.192], [5.344, 10.999, 7.259], [0.15, 0.629, 4.011], [6.385, 3.365, 9.487], [6.324, 3.801, 6.615], [0.754, 4.243, 1.423], [9.422, 5.134, 7.103], [5.977, 7.233, 11.008], [10.209, 2.883, 10.908], [3.755, 7.617, 1.019], [8.099, 6.866, 4.819], [2.675, 8.942, 8.805], [4.169, 5.132, 10.579], [7.977, 9.72, 0.13], [4.818, 10.104, 9.837], [2.238, 6.932, 6.992], [11.164, 7.354, 8.519], [8.626, 4.645, 9.666], [1.822, 5.578, 9.362], [3.128, 10.18, 0.508], [8.394, 2.424, 7.723], [8.988, 9.443, 5.324], [6.395, 1.294, 0.321], [3.295, 0.807, 5.59], [9.553, 9.942, 8.394], [3.528, 3.344, 8.193], [3.811, 9.218, 6.392], [8.9, 0.333, 3.971], [5.807, 7.316, 2.476], [1.951, 2.861, 3.498], [9.628, 3.254, 4.916], [4.695, 7.338, 8.51], [6.663, 8.771, 8.123], [11.271, 9.142, 4.506], [10.884, 1.373, 8.559], [3.67, 9.959, 3.946], [0.829, 10.982, 10.252], [6.164, 0.342, 4.585], [0.026, 4.828, 3.767], [0.54, 11.028, 6.52], [5.09, 6.65, 5.216], [10.22, 7.348, 2.425], [1.483, 9.4, 2.443], [2.565, 5.677, 4.511], [9.259, 0.436, 6.45], [3.598, 4.926, 1.976], [6.223, 9.211, 4.873], [6.801, 10.867, 2.196], [2.975, 0.42, 8.886], [4.324, 1.255, 2.443], [8.43, 7.499, 9.512], [10.592, 6.759, 5.355], [6.892, 2.614, 3.078], [1.262, 2.815, 9.747], [9.407, 4.497, 1.833], [6.302, 4.891, 1.187], [0.516, 3.902, 6.703], [6.806, 5.942, 7.996], [0.681, 1.32, 1.069], [1.36, 6.648, 2.072], [7.648, 0.586, 9.506], [3.786, 2.429, 10.739], [8.138, 8.764, 3.05], [9.837, 0.158, 10.58]], "Ti": [[1.634, 7.235, 8.652], [3.009, 3.727, 9.904], [6.615, 7.246, 9.285], [6.038, 1.312, 2.267]]}}, "structure_relaxed_by_dft": {"cubic_cell_side_angstrom": 11.239, "positions_angstrom": {"La": [[10.788, 4.659, 9.14], [2.251, 7.826, 4.777], [5.137, 1.309, 9.199], [8.868, 7.541, 7.188], [1.655, 1.688, 7.202], [5.401, 9.173, 0.838], [7.481, 2.252, 5.303], [4.325, 5.322, 6.961], [2.279, 0.36, 2.722], [10.484, 2.443, 2.691], [7.747, 3.511, 0.309], [9.987, 8.719, 10.346]], "Nb": [[10.543, 4.629, 5.575], [6.343, 7.377, 4.146], [9.671, 7.849, 4.05], [4.713, 9.169, 7.97], [0.065, 1.534, 10.57], [7.575, 10.278, 3.875], [4.479, 10.711, 5.264], [7.426, 4.009, 8.152], [2.462, 10.219, 9.946], [7.954, 0.179, 0.133], [4.797, 5.793, 0.802], [10.547, 10.774, 5.248], [1.924, 8.132, 1.196], [2.068, 4.53, 3.057], [9.124, 0.439, 8.292], [10.761, 5.587, 1.56]], "O": [[1.187, 8.317, 10.712], [8.773, 1.344, 1.337], [10.555, 6.187, 11.088], [5.28, 10.923, 7.124], [0.21, 0.646, 4.06], [6.286, 3.358, 9.441], [6.2, 3.727, 6.566], [0.792, 4.193, 1.383], [9.306, 5.028, 7.035], [5.87, 7.223, 10.892], [10.084, 2.876, 10.849], [3.68, 7.53, 1.025], [8.049, 6.729, 4.751], [2.616, 8.861, 8.638], [4.187, 5.082, 10.451], [7.885, 9.559, 0.103], [4.705, 10.009, 9.731], [2.19, 6.851, 6.871], [11.03, 7.234, 8.412], [8.51, 4.63, 9.601], [1.838, 5.521, 9.27], [3.036, 10.056, 0.539], [8.252, 2.363, 7.691], [8.904, 9.343, 5.249], [6.291, 1.287, 0.349], [3.198, 0.756, 5.401], [9.418, 9.814, 8.27], [3.517, 3.255, 8.122], [3.735, 9.132, 6.254], [8.88, 0.335, 3.885], [5.712, 7.278, 2.43], [1.912, 2.762, 3.439], [9.573, 3.196, 4.875], [4.609, 7.271, 8.371], [6.581, 8.713, 8.017], [11.188, 9.021, 4.508], [10.739, 1.405, 8.472], [3.796, 9.817, 3.75], [0.763, 10.865, 10.133], [6.129, 0.39, 4.431], [0.063, 4.799, 3.726], [0.526, 10.882, 6.566], [5.029, 6.633, 5.151], [10.21, 7.357, 2.356], [1.447, 9.294, 2.494], [2.623, 5.473, 4.562], [9.13, 0.435, 6.367], [3.612, 4.846, 1.964], [6.215, 9.135, 4.882], [6.822, 10.759, 2.117], [2.887, 0.41, 8.779], [4.294, 1.309, 2.444], [8.32, 7.411, 9.421], [10.523, 6.674, 5.325], [6.884, 2.672, 3.016], [1.236, 2.806, 9.649], [9.306, 4.49, 1.873], [6.324, 4.949, 1.221], [0.571, 3.89, 6.677], [6.726, 5.896, 7.871], [0.659, 1.251, 1.071], [1.429, 6.564, 2.161], [7.498, 0.535, 9.426], [3.7, 2.392, 10.68], [8.04, 8.625, 3.02], [9.69, 0.162, 10.443]], "Ti": [[1.612, 7.158, 8.532], [2.983, 3.706, 9.822], [6.511, 7.19, 9.174], [6.005, 1.31, 2.318]]}}, "run_times": ["melt and quench on the learned potential PET-MAD-S 1.6 (with VASP's single points, to correct its pressure), 6 runs (98 to 100 atoms): 6,150 to 9,829 s each on 4 vCPUs (AMD EPYC, Intel Xeon).", "r²SCAN+rVV10 relaxation in VASP, 6 runs (98 to 100 atoms): 674 to 4,154 s each on 16 vCPUs (AMD EPYC, Intel Xeon).", "r²SCAN response to a field in VASP, 4 runs (98 to 100 atoms): 2,771 to 4,684 s each on 16 vCPUs (AMD EPYC, Intel Xeon).", "r²SCAN response to a field in VASP (again, by damped steps, as the Born charges had missed their sum rule), 2 runs (98 atoms): 2,979 to 3,282 s each on 16 vCPUs (Intel Xeon).", "r²SCAN+rVV10 force constants in VASP, 4 runs (98 to 100 atoms): 829 to 1,884 s each on 16 vCPUs (AMD EPYC, Intel Xeon).", "r²SCAN+rVV10 elastic constants in VASP, 6 runs (98 to 100 atoms): 1,472 to 3,084 s each on 16 vCPUs (AMD EPYC, Intel Xeon).", "HSE06 levels in VASP, 4 runs (98 to 100 atoms): 333 to 671 s each on 16 vCPUs (AMD EPYC, Intel Xeon).", "r²SCAN optical spectrum in VASP, 4 runs (98 to 100 atoms): 909 to 1,885 s each on 16 vCPUs (AMD EPYC, Intel Xeon)."]}